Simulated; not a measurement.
{"formula": "CuNiP2O7", "space_group": "C2", "property": "relaxed structure and formation energy", "method": {"name": "r²SCAN+U (U = 2.4 eV on Ni)", "program": "dft", "known_error": "On oxides and halides with a U in our tests, it missed measured formation enthalpies by 0.03 eV per atom and volumes by 1% on average. Its competing phases and elements may have used any of our builds. Put on one zero, their energies agreed within 0.13 meV per atom in nine of ten, but about one magnetic run in fifty ended in another state."}, "notes": ["A learned potential took the relaxation's first steps, and DFT finished it. No distortion of lower symmetry was looked for, except any that an order of spins or orbitals brings, so the crystal may be unstable against one.", "The hull is built from a list of measured and predicted phases of these elements, in the same method. Most of those were relaxed by a learned potential and then loosely by DFT, which in a few left the potential's cell as it was.", "The energies of the metals with a U, and of O₂, F₂ and Cl₂, each have a shift that is fitted to measured formation enthalpies.", "A label such as O1 counts that element's sites, in the structure's order.", "The formation energy is relative to fcc Cu, Ni's fitted energy, black P (measured enthalpies usually start from red P or else from white P, which lies higher) and O₂'s fitted energy.", "r²SCAN binds monovalent Cu in oxides too weakly against divalent Cu and the metal, by about 0.1 eV for each Cu atom in our test against measurement. So it makes Cu₂O unstable against CuO and Cu, though the real one is stable.", "Its gap is called direct or indirect in the zone of the magnetic cell, which is twice as large as the crystal's primitive cell and folds its bands.", "r²SCAN+U can choose the wrong magnetic order, or give one to a crystal that really has none."], "caution": "Some of these results are doubtful; see the notes after them.", "values": {"formation_energy_eV_per_atom": -1.99, "energy_above_hull_meV_per_atom": 19, "band_gap_eV": 1.3, "gap_is_direct": false, "least_direct_gap_eV": 1.33, "density_g_per_cm3": 4.2, "volume_Å3_per_atom": 10.64, "magnetic_order": "antiferromagnetic", "kind_of_order_is_decided_in_this_method": true, "net_moment_μB_per_formula_unit": 0.0, "dimensions_of_bonding": 3, "is_polar": true, "nearest_neighbours_Å": {"P–O": 1.5, "Ni–O": 1.97, "Cu–O": 1.99}, "neighbours": {"Cu": "6 O (2 at 1.99, 2 at 2.01 and 2 at 2.55 Å)", "Ni": "6 O (2 at 1.97, 2 at 2.01 and 2 at 2.24 Å) [NiO₆ octahedron, uneven bonds, angles 80 to 108°]", "P": "4 O (1 at 1.50, 2 at 1.54 and 1 at 1.58 Å)", "O1": "2 P at 1.58 Å (154° apart)", "O2 and O4": "1 P at 1.54 Å, 1 Ni at 2.01 to 2.24 Å and 1 Cu at 1.99 to 2.01 Å", "O3": "1 P at 1.50 Å, 1 Ni at 1.97 Å (P–O–Ni 145°) and 1 Cu at 2.55 Å"}, "shortest_distances_of_other_pairs_Å": {"Cu–Ni": 3.07}, "lowest_mixture_of_other_formulas": [{"formula": "Cu2P2O7", "space_group": "C2/c", "share_of_atoms": 0.5, "formation_energy_eV_per_atom": -1.905, "structure_is_from": "the Materials Project"}, {"formula": "Ni2P2O7", "space_group": "P2_1/c", "share_of_atoms": 0.5, "formation_energy_eV_per_atom": -2.1, "structure_is_from": "the Materials Project"}], "energy_above_that_mixture_meV_per_atom": 12}, "structure": {"cell": {"a": 6.587, "b": 8.198, "c": 4.51, "beta": 106.11}, "sites": [["Cu", "2a", 0, 0, 0], ["Ni", "2a", 0, 0.3746, 0], ["P", "4c", 0.2084, 0.6991, 0.4077], ["O", "2b", 0, 0.7418, 0.5], ["O", "4c", 0.1206, 0.1875, 0.282], ["O", "4c", 0.1941, 0.5412, 0.2371], ["O", "4c", 0.2314, 0.848, 0.2118]], "relaxed_in": "r²SCAN+U (U = 2.4 eV on Ni)", "before_relaxation": {"source": "a calculated one from the Open Quantum Materials Database", "space_group": "C2", "cell": {"a": 6.539, "b": 8.167, "c": 4.479, "beta": 105.65}, "sites": [["Cu", "2a", 0, 0, 0], ["Ni", "2a", 0, 0.3763, 0], ["P", "4c", 0.2112, 0.6994, 0.407], ["O", "2b", 0, 0.7418, 0.5], ["O", "4c", 0.1182, 0.1886, 0.2801], ["O", "4c", 0.1978, 0.5402, 0.2342], ["O", "4c", 0.2346, 0.8505, 0.2111]]}}, "notes_on_the_results": {"notes": ["Through its 6 O, Cu shares edges with 3 Ni, and corners with 6 P. Through its 6 O, Ni shares edges with 3 Cu, and corners with 6 P. Through its 4 O, P shares corners with 3 Cu, 3 Ni and 1 P (P–O–P 154°).", "The crystal lies 19 meV per atom above another structure of this formula, one built by analogy with a form of CuZnP₂O₇, in space group P-1. That structure has a formation energy of −2.010 eV per atom and 10.6 Å³ per atom, and is listed with 22 atoms in its primitive cell. On its own mesh of k-points, that structure's gap is 1.6 eV in r²SCAN+U (a full calculation may find another magnetic order, and a gap that differs by about 1 eV).", "The relaxed crystal is itself among the listed phases, one from OQMD.", "Occupations of the d shells' natural orbitals, out of 1 for each spin, with U = 2.4 eV on Ni: Ni, majority 1.00 × 3, 0.99 × 2 and minority 1.00 × 3, 0.14, 0.09.", "The crystal has moments on Cu, which has no U, and in our tests on such compounds the gap in r²SCAN+U was typically a third of HSE06's."]}, "run_times": {"relaxation_and_ground_state": ["The learned potential PET-OMat, first guess at the structure, which DFT may not use (11 atoms): 14 s on 4 vCPUs (AMD EPYC).", "r²SCAN+U single point, 13 runs: from 7 s (11 atoms, 80 k-points, light settings) to 20 s (22 atoms, 40 k-points, spin-polarised, light settings) on 4 vCPUs (AMD EPYC), summing to 3.3 min.", "r²SCAN+U single point, 7 runs (spin-polarised): from 7 s (22 atoms, 40 k-points, light settings) to 30 s (22 atoms, 180 k-points) on 16 vCPUs (AMD EPYC), summing to 1.9 min.", "r²SCAN+U relaxation (11 atoms, 80 k-points, spin-polarised, 6 steps): 10 s on 16 vCPUs (AMD EPYC).", "r²SCAN+U single point with band energies, 2 runs (22 atoms, 180 k-points, spin-polarised): 26 s (bands at 18 k-points) and 48 s (bands at 90 k-points) on 16 vCPUs (AMD EPYC).", "Together these used 66 vCPU-minutes."]}}